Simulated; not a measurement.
{"formula": "MgAlTiS4", "space_group": "Imma", "property": "relaxed structure and formation energy", "method": {"name": "r²SCAN", "program": "dft", "known_error": "On compounds other than oxides and halides in our tests, it missed measured formation enthalpies by 0.06 eV per atom and volumes by 1.6% on average. Its competing phases and elements may have used any of our builds. Put on one zero, their energies agreed within 0.13 meV per atom in nine of ten, but about one magnetic run in fifty ended in another state."}, "notes": ["A learned potential took the relaxation's first steps, and DFT finished it. No distortion of lower symmetry was looked for, except any that an order of spins or orbitals brings, so the crystal may be unstable against one.", "The hull is built from a list of measured and predicted phases of these elements, in the same method. Most of those were relaxed by a learned potential and then loosely by DFT, which in a few left the potential's cell as it was.", "In our tests the cohesive energies of 22 transition metals missed by 0.4 eV per atom on average, and a compound carries its elements' errors in proportion.", "A label such as S1 counts that element's sites, in the structure's order.", "Our list of phases has no other structure of this formula, so none was compared.", "The relaxed crystal is itself among the listed phases, one from the Materials Project.", "r²SCAN can choose the wrong magnetic order, or give one to a crystal that really has none."], "caution": "Some of these results are doubtful; see the notes after them.", "values": {"formation_energy_eV_per_atom": -1.463, "energy_above_hull_meV_per_atom": 63, "cohesive_energy_eV_per_atom": 4.58, "band_gap_eV": 0.09, "gap_is_direct": false, "least_direct_gap_eV": 0.21, "density_g_per_cm3": 2.77, "volume_Å3_per_atom": 19.51, "magnetic_order": "antiferromagnetic", "kind_of_order_is_decided_in_this_method": true, "net_moment_μB_per_formula_unit": 0.0, "dimensions_of_bonding": 3, "is_polar": false, "nearest_neighbours_Å": {"Mg–S": 2.42, "Al–S": 2.44, "Ti–S": 2.49}, "neighbours": {"Mg": "4 S (2 at 2.42 and 2 at 2.43 Å) [MgS₄ tetrahedron, angles 103 to 111°]", "Al": "6 S at 2.44 Å [AlS₆ octahedron, angles 84 to 96°]", "Ti": "6 S (4 at 2.49 and 2 at 2.51 Å) [TiS₆ octahedron, angles 83 to 97°]", "S1": "1 Mg at 2.43 Å, 1 Al at 2.44 Å and 2 Ti at 2.49 Å", "S2": "1 Mg at 2.42 Å, 2 Al at 2.44 Å and 1 Ti at 2.51 Å"}, "shortest_distances_of_other_pairs_Å": {"Ti–Ti": 3.61, "Al–Al": 3.62, "Al–Ti": 3.66}, "lowest_mixture_of_other_formulas": [{"formula": "MgAl2S4", "space_group": "Pnma", "share_of_atoms": 0.5, "formation_energy_eV_per_atom": -1.401, "structure_is_from": "the Materials Project"}, {"formula": "Ti2S3", "space_group": "Cc", "share_of_atoms": 0.357, "formation_energy_eV_per_atom": -1.641, "structure_is_by_analogy": true}, {"formula": "MgS", "space_group": "Fm-3m", "share_of_atoms": 0.143, "formation_energy_eV_per_atom": -1.677, "structure_is_from": "the Materials Project"}], "energy_above_that_mixture_meV_per_atom": 63}, "structure": {"cell": {"a": 7.211, "b": 7.231, "c": 10.476}, "sites": [["Mg", "4e", 0, 0.25, 0.6233], ["Al", "4a", 0, 0, 0], ["Ti", "4c", 0.25, 0.25, 0.25], ["S", "8h", 0, 0.0132, 0.2331], ["S", "8i", 0.226, 0.25, 0.0108]], "relaxed_in": "r²SCAN", "before_relaxation": {"source": "a calculated one from the Materials Project", "space_group": "Imma", "cell": {"a": 7.218, "b": 7.352, "c": 10.381}, "sites": [["Mg", "4e", 0, 0.25, 0.6249], ["Al", "4a", 0, 0, 0], ["Ti", "4c", 0.25, 0.25, 0.25], ["S", "8h", 0, 0.0168, 0.2355], ["S", "8i", 0.2245, 0.25, 0.0103]]}}, "notes_on_the_results": {"notes": ["Through its 4 S, Mg shares corners with 6 Al and 6 Ti. Through its 6 S, Al shares edges with 2 Al and 4 Ti, and corners with 6 Mg. Through its 6 S, Ti shares edges with 4 Al and 2 Ti, and corners with 6 Mg.", "The formation energy is relative to hcp Mg, fcc Al, ω-Ti (lower in r²SCAN than its usual form) and orthorhombic S₈.", "The band gap is indirect, from a point near k = (0, 0.11, 1) to Γ. The least direct gap lies at the zone-boundary point k = (0, 0, 1). Here k is in the reciprocal axes of the conventional cell.", "Calculated moments can open a gap as narrow as this crystal's in one that is really a metal, as r²SCAN's do in TaSe₂, though a real gap may also be wider."]}, "run_times": {"relaxation_and_ground_state": ["The learned potential PET-MAD, first guess at the structure, which DFT may not use (14 atoms): 13 s on 4 vCPUs (Intel Xeon).", "r²SCAN single point, 2 runs (14 atoms): 11 s (180 k-points, light settings) and 16 s (48 k-points, spin-polarised) on 4 vCPUs (AMD EPYC).", "r²SCAN single point, 10 runs (spin-polarised): from 10 s (14 atoms, 6×6×6 k-mesh, light settings) to 47 s (28 atoms, 108 k-points, light settings) on 16 vCPUs (AMD EPYC), summing to 3.4 min.", "r²SCAN relaxation, 2 runs (14 atoms, spin-polarised): 21 s (144 k-points, 5 steps) and 38 s (7×7×7 k-mesh, 4 steps) on 16 vCPUs (AMD EPYC).", "r²SCAN single point (28 atoms, 108 k-points, spin-polarised, light settings): 34 s on 16 vCPUs (AMD EPYC).", "r²SCAN single point with band energies (14 atoms, 7×7×7 k-mesh, bands at 240 k-points, spin-polarised): 43 s on 16 vCPUs (AMD EPYC).", "r²SCAN single point with band energies (14 atoms, 7×7×7 k-mesh, bands at 30 k-points, spin-polarised): 29 s on 16 vCPUs (AMD EPYC).", "Together these used 1.7 vCPU-hours."]}}